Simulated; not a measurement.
{"formula": "K5Tl3O", "space_group": "Cmcm", "property": "relaxed structure and formation energy", "method": {"name": "r²SCAN", "program": "our DFT code", "known_error": "On alloys and other crystals with few anions or none in our tests, it missed measured formation enthalpies by 0.05 eV per atom and volumes by 1.5% on average. Its competing phases and elements may have used any of our builds. Put on one zero, their energies agreed within 0.13 meV per atom in nine of ten, but about one magnetic run in fifty ended in another state."}, "notes": ["The values with spin–orbit coupling rest on a further run, with no atom moved. All the others leave it out. In our tests on six compounds, our DFT code and VASP differed by 0.01 eV per atom on average in the coupling's effect on the formation energy.", "The hull is built from a list of measured and predicted phases of these elements, in the same method. Most of those were relaxed by a learned potential and then loosely by DFT, which in a few left the potential's cell as it was.", "Without spin–orbit coupling, which lowers free atoms of Tl, Pb, Bi and Po, the cohesive energy is too high.", "A label such as K1 counts that element's sites, in the structure's order.", "The formation energy is relative to bcc K, hcp Tl and O₂ molecules.", "Our list of phases has no other structure of this formula, so none was compared.", "Its band edges weren't searched for again with spin–orbit coupling, so its gap with that may be too wide. Its two gaps alone don't show whether spin–orbit coupling has inverted the bands."], "caution": "Some of these results are doubtful; see the notes after them.", "structure": {"cell": {"a": 8.339, "b": 32.908, "c": 8.823}, "sites": [["K", "8f", 0, 0.0499, 0.0344], ["K", "8f", 0, 0.1803, 0.0337], ["K", "8g", 0.2004, 0.4933, 0.25], ["K", "8g", 0.2222, 0.7669, 0.25], ["K", "8g", 0.2542, 0.8714, 0.25], ["Tl", "8f", 0, 0.3157, 0.5579], ["Tl", "8f", 0, 0.4231, 0.539], ["Tl", "8g", 0.2131, 0.6258, 0.25], ["O", "4c", 0, 0.8241, 0.25], ["O", "4c", 0, 0.9895, 0.25]], "relaxed_in": "r²SCAN", "before_relaxation": {"source": "a measured one from the Crystallography Open Database", "space_group": "Cmcm", "cell": {"a": 8.376, "b": 32.102, "c": 8.863}, "sites": [["K", "8f", 0, 0.0523, 0.036], ["K", "8f", 0, 0.1812, 0.0327], ["K", "8g", 0.2026, 0.4931, 0.25], ["K", "8g", 0.2255, 0.7685, 0.25], ["K", "8g", 0.2469, 0.876, 0.25], ["Tl", "8f", 0, 0.3156, 0.5588], ["Tl", "8f", 0, 0.4224, 0.541], ["Tl", "8g", 0.2136, 0.6261, 0.25], ["O", "4c", 0, 0.8263, 0.25], ["O", "4c", 0, 0.9819, 0.25]]}}, "values": {"formation_energy_eV_per_atom": -0.517, "energy_above_hull_meV_per_atom": 0, "cohesive_energy_eV_per_atom": 2.0, "band_gap_eV": 0.2, "gap_is_direct": false, "least_direct_gap_eV": 0.32, "density_g_per_cm3": 4.52, "volume_Å3_per_atom": 33.63, "magnetic_order": "none", "formation_energy_with_spin_orbit_eV_per_atom": -0.545, "band_gap_with_spin_orbit_eV": 0.29, "least_direct_gap_with_spin_orbit_eV": 0.4, "dimensions_of_bonding": 3, "is_polar": false, "nearest_neighbours_Å": {"K–O": 2.5, "Tl–Tl": 3.03}, "neighbours": {"K1": "2 O at 2.75 and 2.82 Å (106° apart)", "K2": "1 O at 2.51 Å and 2 Tl at 3.55 Å", "K3": "1 O at 2.50 Å, 5 K (1 at 3.34, 2 at 3.65 and 2 at 3.82 Å) and 4 Tl (2 at 3.72 and 2 at 3.82 Å)", "K4": "1 O at 2.64 Å, 4 K (1 at 3.45, 2 at 3.57 and 1 at 3.71 Å) and 4 Tl (2 at 3.70 and 2 at 3.92 Å)", "K5": "1 O at 2.63 Å, 3 K (1 at 3.45 and 2 at 3.70 Å) and 4 Tl (2 at 3.69 and 2 at 3.87 Å)", "Tl1": "4 Tl (2 at 3.12, 1 at 3.39 and 1 at 3.54 Å) and 6 K (2 at 3.70, 2 at 3.87 and 2 at 3.92 Å)", "Tl2": "4 Tl (2 at 3.03, 1 at 3.54 and 1 at 3.72 Å, the nearest two 72° apart) and 6 K (2 at 3.69, 2 at 3.72 and 2 at 3.82 Å)", "Tl3": "4 Tl (2 at 3.03 and 2 at 3.12 Å) and 2 K at 3.55 Å", "O1": "6 K (2 at 2.51, 2 at 2.63 and 2 at 2.64 Å) [OK₆ octahedron, angles 82 to 107°]", "O2": "6 K (2 at 2.50, 2 at 2.75 and 2 at 2.82 Å) [OK₆ octahedron, uneven bonds, angles 74 to 125°]"}, "lowest_mixture_of_other_formulas": [{"formula": "KTl", "space_group": "Cmce", "share_of_atoms": 0.667, "formation_energy_eV_per_atom": -0.184, "structure_is_from": "the Materials Project"}, {"formula": "K2O", "space_group": "Fm-3m", "share_of_atoms": 0.333, "formation_energy_eV_per_atom": -1.167, "structure_is_from": "the Materials Project"}], "energy_above_that_mixture_meV_per_atom": -5}, "measured": ["Measured at 298 K: a = 8.376 Å, b = 32.102 Å and c = 8.863 Å (Karpov and Jansen, Chemical Communications, 2006; COD 7100941). The relaxed volume is 1.6% larger. In the measured cell, the relaxed fractional coordinates put every atom within 0.25 Å of its measured place.", "Measured: volume 33.10 Å³/atom (273 K, diffraction)."], "notes_on_the_results": {"notes": ["DFT reaches this structure both by itself and after a learned potential has taken the relaxation's first steps. No distortion of lower symmetry was looked for, except any that an order of spins or orbitals brings, so the crystal may be unstable against one.", "With a gap as narrow as this crystal's, r²SCAN can put the wrong valley lowest, as it does in Ge.", "The relaxed crystal is itself among the listed phases, one from the Materials Project, and the Materials Project or the COD lists a sample in its space group.", "No moments survive from a start with parallel spins.", "The band gap is indirect, from the zone-boundary point k = (0, 0, 0.5) to a point near k = (0.4, 1, 0). The least direct gap lies at a point near k = (0.44, 1, 0). Here k is in the reciprocal axes of the conventional cell.", "In r²SCAN, a gap as narrow as this crystal's is often half the real one, or less."]}, "run_times": {"relaxation_and_ground_state": ["The learned potential PET-MAD, first guess at the structure, which DFT may not use (36 atoms): 26 s on 4 vCPUs (AMD EPYC).", "Our DFT code, r²SCAN single point, 6 runs (36 atoms): from 29 s (15 k-points, light settings) to 77 s (15 k-points, spin-polarised) on 4 vCPUs, summing to 5.8 min.", "Our DFT code, r²SCAN relaxation, 2 runs (36 atoms, 5 steps): 4 s (15 k-points) and 4 s (20 k-points) on one H100 GPU.", "Our DFT code, r²SCAN single point with band energies, 2 runs (36 atoms, 20 k-points): 32 s (bands at 30 k-points) and 36 s (bands at 40 k-points) on 16 vCPUs (AMD EPYC).", "Our DFT code, r²SCAN single point with band energies, 2 runs (36 atoms, 20 k-points): 48 s (bands at 5 k-points) and 77 s (bands at 26 k-points) on 4 vCPUs (Intel Xeon 6975P-C).", "Our DFT code, r²SCAN+SOC single point with band energies (36 atoms, 15 k-points, bands at 14 k-points): 55 s on 16 vCPUs (AMD EPYC).", "Together these used 66 vCPU-minutes and 8 s of an H100."]}}